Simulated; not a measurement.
{"formula": "Cs2MgPo2", "space_group": "Ibam", "property": "refractive index and optical absorption", "method": {"name": "r²SCAN with spin–orbit coupling, by independent particles, with the shift that would give HSE06's gap without the coupling, and without excitons, local fields or phonons", "program": "dft", "known_error": "In our tests it missed 15 measured gaps of compounds of Tl, Pb or Bi by 0.4 eV on average, mostly too low, and eight refractive indices were 4% too high."}, "notes": ["Each transition is smeared by 0.1 eV, which limits how well an onset is placed.", "The remaining notes are on the crystal's structure and ground state.", "Nearly all the compounds of Po from which the hull is built are copies of like elements' compounds, so a missing competing phase is likelier than usual.", "Without spin–orbit coupling, the gap in r²SCAN+rVV10 of a compound of Pb, Bi or Po can be far wider than the real one, as it is in PbTe and Bi₂Te₃.", "With spin–orbit coupling a gap in r²SCAN+rVV10 is usually too narrow, so it needn't be nearer the real one than the gap without."], "caution": "Some of these results are doubtful; see the notes after them.", "values": {"refractive_index_at_long_wavelengths": 2.24, "electronic_permittivity": 5.02, "refractive_index_at_589_nm": 2.6, "refractive_index_at_589_nm_by_polarisation": {"along a": 2.56, "along b": 2.56, "along c": 2.68}, "birefringence_at_long_wavelengths": 0.08, "birefringence_at_589_nm": 0.123, "abbe_number": null, "onset_of_direct_absorption_at_1_per_μm_eV": 2.03, "onset_above_band_gap_eV": 0.1, "onset_of_direct_absorption_at_10_per_μm_eV": 2.89, "direct_absorption_at_589_nm_per_μm": 2.6, "efficiency_of_an_ideal_solar_cell_0.5_μm_thick_by_direct_absorption_percent": 21.4}, "structure": {"cell": {"a": 8.124, "b": 15.602, "c": 7.422}, "sites": [["Cs", "8j", 0.1697, 0.3551, 0], ["Mg", "4a", 0, 0, 0.25], ["Po", "8j", 0.1889, 0.1039, 0]], "relaxed_in": "r²SCAN+rVV10", "starting_structure": "a guess, made by putting other elements into another crystal's structure, with its cell estimated from like compounds, by learned potentials and a fit to DFT's volumes"}, "ground_state": {"method": "r²SCAN+rVV10", "program": "dft", "energy_above_hull_meV_per_atom": 0, "magnetic_order": "none"}, "notes_on_the_results": {"notes": ["Every transition is moved up by 0.21 eV, which without the coupling would make the least direct gap 2.55 eV, as in HSE06. The coupling narrows r²SCAN's least direct gap by 0.60 eV, to 1.75 eV, which the shift makes 1.95 eV. It narrows r²SCAN's band gap by 0.36 eV, and the same change turns the 2.29 eV in HSE06 into 1.93 eV.", "The absorption at 589 nm is rough: near that height above the edge, a sum on this k-mesh without the coupling is up to 20% off the converged absorption. The absorption that is given below without the coupling is the converged one.", "The polarisations' onsets lie close together: their spread, from where one reaches 1 per μm to where all do, is 0.04 eV.", "Up to 9 eV, the mean ε₂, smoothed by 0.1 eV, has a peak of 6.8 at 4.5 eV.", "Light of 589 nm lies above the direct gap, so the index there is the real part of a complex one, which we haven't tested and which can change fast with the wavelength. The mean index rises by 0.1172 from 656 to 486 nm, for an Abbe number of 13.7, which doesn't count, since the crystal absorbs at or near those wavelengths.", "Sunlight (AM1.5G) offers 16.3 mA/cm² above the band gap of 1.93 eV, of which a film 500 nm thick on a mirror, with no reflection at its front, absorbs 14.3. With only the radiative loss of a perfect absorber with that gap, a film's efficiency would be 21.4%.", "Without the coupling, by the same functional and shift, absorption would reach 1 per μm at 2.63 eV, which is 0.34 eV above its band gap of 2.29 eV; the index at 589 nm would be 2.38; a film's efficiency would be 8.9%."]}, "run_times": {"this_property": ["r²SCAN single point, 2 runs (10 atoms): 12 s (3×3×3 k-mesh) and 21 s (75 k-points) on 4 vCPUs (Intel Xeon).", "r²SCAN single point with band energies (10 atoms, 3×3×3 k-mesh, bands at 58 k-points): 19 s on 16 vCPUs (Intel Xeon).", "r²SCAN single point with band energies (10 atoms, 3×3×3 k-mesh, bands at 16 k-points): 18 s on 4 vCPUs (Intel Xeon).", "HSE06 single point with band energies (10 atoms, 3×3×3 k-mesh, bands at 5 k-points): 35 s on 16 vCPUs (Intel Xeon).", "r²SCAN+SOC single point with band energies (10 atoms, 3×3×3 k-mesh, with a search for the band edges over many further k-points): 12 min on 16 vCPUs (Intel Xeon).", "r²SCAN+SOC single point with independent-particle optics (10 atoms, 32 k-points, 864-point k-mesh for the optics, 154 empty bands): 81 min on 16 vCPUs (Intel Xeon).", "r²SCAN single point with independent-particle optics (10 atoms, 32 k-points, 864-point k-mesh for the optics, 77 empty bands): 3.8 min on 16 vCPUs (Intel Xeon).", "r²SCAN single point with independent-particle optics (10 atoms, 36 k-points, 77 empty bands, k·p interpolation between the k-points): 11 min on 4 vCPUs (Intel Xeon).", "Together these used 27 vCPU-hours."]}}